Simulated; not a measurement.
{"formula": "Sr3SiAs4", "space_group": "Pnma", "property": "Bader charges", "method": {"name": "r²SCAN+rVV10, with Bader's analysis of the density", "program": "our DFT code", "known_error": "In our tests on over 100 crystals, our DFT code's and VASP's mean charges of an element differed by 0.01 e in the median, and by about 0.3 e at most, in perchlorates, where our DFT code's match a calculation with all the electrons."}, "notes": ["Sites are numbered by element in the order of the structure's list, and are given only where an element's atoms differ by 0.05 e or more.", "A Bader charge is not an oxidation state: in a salt it's usually smaller, and in an alloy it also counts how the atoms share the space.", "Our own script averages the atoms' charges, and gives any maximum of the density on a bond between two like atoms of a non-metal or metalloid to those atoms.", "The remaining notes are on the crystal's structure and ground state.", "The gap in r²SCAN+rVV10 is typically 20 to 30% too narrow, by our tests."], "values": {"mean_charges_e": {"Sr": 1.42, "Si": 1.09, "As": -1.34}, "charges_of_unlike_sites_e": {"As1": -1.58, "As2": -1.65, "As3": -1.06}, "mean_basin_volumes_Å3": {"Sr": 20.3, "Si": 13.8, "As": 34.5}}, "structure": {"cell": {"a": 8.306, "b": 10.543, "c": 9.707}, "sites": [["Sr", "4c", 0.1606, 0.25, 0.0867], ["Sr", "8d", 0.0362, 0.5502, 0.3115], ["Si", "4c", 0.2673, 0.25, 0.5496], ["As", "4c", 0.0407, 0.25, 0.4048], ["As", "4c", 0.2055, 0.25, 0.7784], ["As", "8d", 0.1367, 0.5472, 0.9642]], "relaxed_in": "r²SCAN+rVV10", "starting_structure": "a calculated one from the Alexandria database"}, "ground_state": {"method": "r²SCAN+rVV10", "program": "our DFT code", "energy_above_hull_meV_per_atom": 47, "magnetic_order": "none"}, "run_times": {"this_property": ["Our DFT code, r²SCAN+rVV10 single point with Bader charges (32 atoms, 54 k-points): 53 s on 16 vCPUs (Intel Xeon)."]}}